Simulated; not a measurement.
{"formula": "Hf9Re4Fe", "space_group": "P6_3/mmc", "property": "relaxed structure and formation energy", "method": {"name": "r²SCAN", "program": "dft", "known_error": "On magnetic metals in our tests, it missed measured formation enthalpies by 0.08 eV per atom and volumes by 2% on average. Its competing phases and elements may have used any of our builds. Put on one zero, their energies agreed within 0.13 meV per atom in nine of ten, but about one magnetic run in fifty ended in another state."}, "notes": ["A learned potential took the relaxation's first steps, and DFT finished it. No distortion of lower symmetry was looked for, except any that an order of spins or orbitals brings, so the crystal may be unstable against one.", "The values with spin–orbit coupling rest on a further run, with no atom moved and the spins started along c. All the others leave it out.", "The hull is built from a list of measured and predicted phases of these elements, in the same method. Most of those were relaxed by a learned potential and then loosely by DFT, which in a few left the potential's cell as it was.", "In our tests the cohesive energies of 22 transition metals missed by 0.4 eV per atom on average, and a compound carries its elements' errors in proportion.", "The states at the Fermi level are averaged over about 0.1 eV.", "A label such as Hf1 counts that element's sites, in the structure's order.", "Our list of phases has no other structure of this formula, so none was compared.", "r²SCAN puts the magnetic metals Cr, Fe and Co too low in energy beside many of their compounds, so one that has been made can seem unstable, most of all where that element is among its competing phases. In our tests, the formation energies of CoSb, Co₂P, Zr₂Co, HfCo₂, FeGe, FeSi and Cr₃Si lay about 0.1 to 0.2 eV per atom above measured ones, but those of Pt's alloys with Cr or Fe (CrPt₃, FePt, FePt₃ and Fe₃Pt) lay about as far below."], "caution": "Some of these results are doubtful; see the notes after them.", "structure": {"cell": {"a": 8.545, "c": 8.424}, "sites": [["Hf", "6h", 0.5402, 0.0804, 0.25], ["Hf", "12k", 0.2002, 0.4004, 0.0591], ["Re", "2a", 0, 0, 0], ["Re", "6h", 0.89, 0.78, 0.25], ["Fe", "2c", "1/3", "2/3", 0.25]], "relaxed_in": "r²SCAN", "before_relaxation": {"source": "a calculated one from the Materials Project", "space_group": "P6_3/mmc", "cell": {"a": 8.533, "c": 8.416}, "sites": [["Hf", "6h", 0.5401, 0.0802, 0.25], ["Hf", "12k", 0.2003, 0.4006, 0.0595], ["Re", "2a", 0, 0, 0], ["Re", "6h", 0.8891, 0.7782, 0.25], ["Fe", "2c", "1/3", "2/3", 0.25]]}}, "values": {"formation_energy_eV_per_atom": -0.285, "energy_above_hull_meV_per_atom": 0, "cohesive_energy_eV_per_atom": 6.86, "band_gap_eV": 0.0, "states_at_fermi_level_per_eV_per_atom": 0.7, "unenhanced_sommerfeld_coefficient_mJ_per_K2_per_mol_of_atoms": 1.66, "density_g_per_cm3": 15.0, "volume_Å3_per_atom": 19.03, "magnetic_order": "antiferromagnetic", "kind_of_order_is_decided_in_this_method": false, "net_moment_μB_per_formula_unit": 0.0, "formation_energy_with_spin_orbit_eV_per_atom": -0.292, "band_gap_with_spin_orbit_eV": 0.0, "states_at_fermi_level_with_spin_orbit_per_eV_per_atom": 0.75, "dimensions_of_bonding": 3, "is_polar": false, "nearest_neighbours_Å": {"Hf–Fe": 2.54, "Re–Re": 2.66, "Hf–Re": 2.87}, "neighbours": {"Hf1": "2 Re at 2.87 Å, 1 Fe at 3.06 Å and 10 Hf (4 at 3.13 and 6 at 3.24 Å)", "Hf2": "1 Fe at 2.54 Å, 4 Re (1 at 2.93, 1 at 3.00 and 2 at 3.03 Å) and 9 Hf at 3.13 to 3.41 Å", "Re1": "6 Re at 2.66 Å and 6 Hf at 3.00 Å [icosahedron]", "Re2": "4 Re (2 at 2.66 and 2 at 2.82 Å) and 8 Hf (2 at 2.87, 2 at 2.93 and 4 at 3.03 Å) [icosahedron]", "Fe": "9 Hf (6 at 2.54 and 3 at 3.06 Å)"}, "lowest_mixture_of_other_formulas": [{"formula": "Hf3Re", "space_group": "Immm", "share_of_atoms": 0.743, "formation_energy_eV_per_atom": -0.222, "structure_is_from": "Alexandria"}, {"formula": "Hf2Re3Fe", "space_group": "P6_3/mmc", "share_of_atoms": 0.2, "formation_energy_eV_per_atom": -0.405, "structure_is_from": "our own calculations"}, {"formula": "HfFe2", "space_group": "Fd-3m", "share_of_atoms": 0.057, "formation_energy_eV_per_atom": -0.256, "structure_is_from": "the Materials Project"}], "energy_above_that_mixture_meV_per_atom": -24}, "notes_on_the_results": {"notes": ["The formation energy is relative to hcp Hf, hcp Re and ferromagnetic bcc Fe.", "The relaxed crystal is itself among the listed phases, one from the Materials Project, and the Materials Project or the COD lists a sample in its space group.", "The magnetic order is undecided, since the lowest states are too close to rank with confidence. DFT often gives a metal weak moments that the real one lacks, so this one's may not be real."]}, "run_times": {"relaxation_and_ground_state": ["The learned potential PET-OMat, first guess at the structure, which DFT may not use (28 atoms): 12 s on 4 vCPUs (AMD EPYC).", "r²SCAN single point (28 atoms, 3×3×3 k-mesh, spin-polarised): 89 s on 4 vCPUs (Intel Xeon).", "r²SCAN single point, 8 runs: from 13 s (28 atoms, 5×5×5 k-mesh, light settings) to 7.7 min (56 atoms, 90 k-points, spin-polarised, light settings) on 16 vCPUs (Intel Xeon), summing to 15 min.", "r²SCAN relaxation, 4 runs (28 atoms, 5×5×5 k-mesh): from 30 s (5 steps) to 3.8 min (spin-polarised, 6 steps) on 16 vCPUs (Intel Xeon), summing to 10 min.", "r²SCAN single point with band energies (28 atoms, 6×6×6 k-mesh, bands at 58 k-points, spin-polarised): 5.4 min on 16 vCPUs (Intel Xeon).", "r²SCAN single point with density of states (28 atoms, 4×4×4 k-mesh, 8×8×8 k-mesh for the density of states, spin-polarised): 5.0 min on 16 vCPUs (Intel Xeon).", "r²SCAN+SOC single point with density of states (28 atoms, 4×4×4 k-mesh, 8×8×8 k-mesh for the density of states): 15 min on 16 vCPUs (Intel Xeon).", "Together these used 14 vCPU-hours."]}}